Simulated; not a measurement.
{"formula": "AgInS2", "space_group": "Pna2_1", "property": "dielectric response", "method": {"name": "r²SCAN perturbation theory, at 0 K", "program": "dft"}, "notes": ["In our tests on crystals that have gaps under 1.5 eV and no Pb or Bi, the electronic permittivity was up to 40% off.", "The indices and the reflectance, at normal incidence, hold well below the gap and above the vibrations, and the polarisability is by Clausius and Mossotti's relation. A single permittivity is a mean over directions, and the single index and the reflectance follow from the mean electronic permittivity. The principal indices are listed lowest first, and the birefringence is their spread.", "Tensors have x along a and y in the plane of a and b, and a Born tensor is that of the atom at its site's listed position, with a row for each direction of the field. An element's sites are numbered in the structure's order.", "The listed frequencies are harmonic, at Γ and transverse, with each degenerate set given once. Stability away from Γ wasn't calculated.", "The static permittivity is for a cell that keeps its shape, so it leaves out any part from a piezoelectric strain.", "The remaining notes are on the crystal's structure and ground state.", "r²SCAN puts Cu's and Ag's filled d levels too high, so such a compound's gap is typically 0.6 to 1.1 eV too narrow, and can close."], "caution": "Some of these results are doubtful; see the notes after them.", "structure": {"cell": {"a": 7.049, "b": 8.297, "c": 6.744}, "sites": [["Ag", "4a", 0.0883, 0.124, 0], ["In", "4a", 0.0771, 0.6258, -0.0046], ["S", "4a", 0.0719, 0.6217, 0.3637], ["S", "4a", 0.0892, 0.1285, 0.3786]], "relaxed_in": "r²SCAN", "starting_structure": "a measured one from the Crystallography Open Database"}, "values": {"static_permittivity": 9.39, "electronic_permittivity": 6.42, "ionic_permittivity": 2.97, "refractive_index": 2.53, "principal_refractive_indices": [2.517, 2.529, 2.556], "birefringence": 0.039, "reflectance_below_the_gap": 0.188, "electronic_polarisability_Å3_per_formula_unit": 15.2, "static_permittivity_tensor": [[9.46, 0, 0], [0, 9.06, 0], [0, 0, 9.65]], "electronic_permittivity_tensor": [[6.4, 0, 0], [0, 6.34, 0], [0, 0, 6.54]], "born_charges_e": [{"site": "Ag", "mean": 1.1, "tensor": [[1.04, 0.01, -0.02], [0.07, 1.11, 0], [0.01, 0.05, 1.15]]}, {"site": "In", "mean": 2.87, "tensor": [[2.9, -0.2, -0.07], [0.14, 2.74, -0.22], [0.09, 0.18, 2.97]]}, {"site": "S1", "mean": -1.99, "tensor": [[-1.47, -0.25, 0.19], [-0.33, -1.95, 0.48], [0.21, 0.47, -2.56]]}, {"site": "S2", "mean": -1.98, "tensor": [[-2.47, 0.5, -0.11], [0.52, -1.9, -0.19], [-0.07, -0.19, -1.55]]}], "infrared_active_frequencies_cm-1": [33, 34, 35, 44, 57, 58, 60, 73, 74, 101, 118, 121, 129, 129, 196, 197, 204, 214, 215, 222, 268, 269, 272, 277, 291, 297, 308, 316, 322, 325, 327, 329], "permittivity_that_each_adds": [0.03, 0.0, 0.0, 0.02, 0.01, 0.0, 0.0, 0.0, 0.03, 0.02, 0.09, 0.02, 0.0, 0.0, 0.54, 0.06, 0.47, 0.05, 0.25, 0.0, 0.06, 0.09, 0.24, 0.42, 0.01, 0.0, 0.03, 0.26, 0.07, 0.15, 0.01, 0.02], "other_optical_frequencies_cm-1": [32, 48, 53, 53, 69, 102, 128, 203, 223, 261, 293, 320, 327], "highest_polar_longitudinal_frequency_cm-1": 344}, "measured": ["Measured on AgInS2 (chalcopyrite, I-42d): refractive index 2.5."], "ground_state": {"method": "r²SCAN", "program": "dft", "energy_above_hull_meV_per_atom": 0, "magnetic_order": "none"}, "notes_on_the_results": {"notes": ["The k-mesh may be coarse for the vibrations. It wasn't refined further, since a small error in their forces would change the static permittivity by under 4%.", "The least direct gap is only 0.97 eV in r²SCAN, whose gaps are usually too narrow, so the electronic permittivity and the figures that follow from it may be too large. In our tests r²SCAN's ε∞ was 7% above measurement in GaAs, but 29% in Cu₂O, whose band edge has d states.", "Of the 2.97 that the ions add to the mean permittivity, 0.54 comes from the vibration at 196 cm⁻¹ (kinetic energy 83% S and 11% Ag), 0.47 from that at 204 cm⁻¹ (85% S and 10% Ag) and 0.42 from that at 277 cm⁻¹ (75% S and 24% In). The polar vibrations' mean frequency, weighted by what each adds and taken over inverse squares, is 220 cm⁻¹. That leaves out those under 101 cm⁻¹, which together add only 0.09.", "The lowest optical vibration's kinetic energy is 76% Ag, 13% S and 11% In, and the highest one's 93% S."], "on_the_method": {"known_error": "In our tests against measurements, in r²SCAN, electronic permittivities over 5, in transition metals' compounds, were typically 16% too high (12 crystals), and static ones under 20 in those compounds were 13% off (10, mostly measured at room temperature)."}}, "run_times": {"this_property": ["r²SCAN DFPT Γ-point phonons, permittivity and Born charges with their ground state (16 atoms, 72 k-points, 294-point k-mesh for the density and further k-points of its own for the field's response): 3.9 min on 16 vCPUs (AMD EPYC)."]}}